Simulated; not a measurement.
{"formula": "RbClO3", "space_group": "R3m", "property": "the electronic and static permittivities, Born charges and optical vibrations at Γ", "method": {"name": "the dielectric response, starting from the crystal as relaxed in r²SCAN+rVV10", "program": "our DFT code", "run_in": "r²SCAN+rVV10", "as_run": ["Our DFT code calculated the response to a field by perturbation theory in r²SCAN, and the vibrations at Γ from displacements in r²SCAN+rVV10, for the relaxed crystal."], "by_quantity": ["birefringence: r²SCAN, of the electrons alone, at long wavelengths; in size", "electronic permittivity: r²SCAN", "refractive index: r²SCAN, of the electrons alone, at long wavelengths"], "in_general": "Perturbation theory gives the electronic permittivity and, except in most magnets, the Born charges. Where it can't take the ground state's functional, another stands in. Harmonic vibrations give the ions' part. Against measurements, r²SCAN's electronic permittivity was typically 5% off (HSE06's 2%), at worst 31% high or 66% low, and the top frequency 3%. Across 120 crystals, r²SCAN's static permittivity was typically 4% off below 20, and 21% above. Our DFT code gives the electrons' response and force constants. A repeat uses VASP. Our own scripts take slopes where runs give only forces or Berry phases, impose symmetry and sum rules, find the modes, and apply Gonze and Lee's formulas."}, "notes": ["Our DFT code calculated the response to a field by perturbation theory in r²SCAN, and the vibrations at Γ from displacements in r²SCAN+rVV10, for the relaxed crystal."], "structure": {"cell": {"a": 6.022, "c": 7.898}, "sites": [["Rb", "3a", 0, 0, 0], ["Cl", "3a", 0, 0, 0.4643], ["O", "9b", 0.1325, 0.8675, 0.3917]], "relaxed_in": "r²SCAN+rVV10", "starting_structure": "a measured one from the Crystallography Open Database"}, "values": {"electronic_permittivity": "2.47 (in r²SCAN)", "static_permittivity": 5.0, "refractive_index": "1.571 (in r²SCAN)", "birefringence": "0.118 (in r²SCAN)", "lowest_optical_vibration_at_Γ_in_cm⁻¹": 91, "highest_vibration_at_Γ_without_the_longitudinal_shift_in_cm⁻¹": 942, "highest_vibration_at_Γ_with_the_longitudinal_shift_in_cm⁻¹": 1021}, "notes_on_the_results": {"notes": ["Electronic permittivity ε∞, with the ions held: 2.59 in the plane of a and b and 2.22 along c, with a mean of 2.47. Well below the gap and above the vibrations, the mean gives a refractive index of 1.571, and the birefringence is 0.118, with the lower index for a field along c.", "Born charges in e, as means over directions: Rb +1.26, Cl +2.32 (principal values +1.09, +2.94 and +2.94), O −1.19 (principal values −2.10, −0.83 and −0.65). For a shift and a field along c they are +1.18, +1.09 and −0.75.", "Static permittivity, with the ions free and the cell held: 5.18 in the plane of a and b and 4.71 along c, with a mean of 5.03. Of the 2.56 that the ions add to the mean, 1.25 comes from the vibration at 112 cm⁻¹ (kinetic energy 49% Rb, 28% O and 23% Cl), 0.78 from that at 91 cm⁻¹ (49% Rb, 29% O and 21% Cl) and 0.29 from that at 942 cm⁻¹ (62% O and 38% Cl). The polar vibrations' mean frequency, weighted by what each adds and taken over inverse squares, is 114 cm⁻¹.", "Optical vibrations at Γ, without the longitudinal shift, in cm⁻¹: 91*, 112* (×2), 144, 161* (×2), 481* (×2), 609*, 937*, 942* (×2). Those marked * are infrared-active. The lowest one's kinetic energy is 49% Rb, 29% O and 21% Cl, and the highest one's 62% O and 38% Cl. With the field that a long polar wave brings, the highest frequency in any direction is 1021 cm⁻¹."]}, "run_times": {"this_calculation": ["Our DFT code, r²SCAN+rVV10 finite-difference Γ-point phonons with their ground state (5 atoms, 108 k-points): 23 s on 4 vCPUs (AMD EPYC).", "Our DFT code, r²SCAN DFPT permittivity and Born charges with their ground state (5 atoms, 108 k-points, 108-point k-mesh for the density and further k-points of its own for the field's response): 6 s on 4 vCPUs (AMD EPYC).", "Together these used 1.9 vCPU-minutes."]}}